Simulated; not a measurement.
{"formula": "BaTeF6", "space_group": "Fdd2", "property": "second-order optical susceptibility", "method": {"name": "r²SCAN perturbation theory to third order, for the electrons at low frequency with the ions held", "program": "The DFT code, with our own scripts for the figures over directions", "known_error": "In our tests on 17 crystals with gaps over 1.5 eV in r²SCAN, a main entry was typically 15% from the one measured with infrared light and at worst 3 times it, in NaNO₂, and small entries were far rougher."}, "notes": ["The response has local fields but no excitons, and keeps r²SCAN's own gap, which is about 6.0 eV on its k-mesh, though a mesh can miss the band edges.", "d is half of χ⁽²⁾, in Voigt's notation with x, y and z along a, b and c. Symmetry, and Kleinman's at low frequency, gives the entries that aren't listed, and all change sign in the inverted crystal.", "A powder's d is Kurtz and Perry's root mean square over orientations, which ignores phase matching. The largest d is a size, without its sign.", "Miller's ratio is the powder's d over the cube of the mean linear susceptibility.", "A direction in square brackets is a lattice vector's.", "The values leave out spin–orbit coupling.", "The remaining notes are on the crystal's structure and ground state.", "The gap of a halide in r²SCAN is typically 25 to 35% too narrow, by our tests.", "With spin–orbit coupling a gap in r²SCAN is usually too narrow, so it needn't be nearer the real one than the gap without."], "caution": "The crystal's structure or ground state is in some doubt; see the notes after the results.", "structure": {"cell": {"a": 15.105, "b": 15.254, "c": 8.956}, "sites": [["Ba", "16b", 0.0766, 0.116, 0], ["Te", "16b", 0.1061, 0.1433, 0.5613], ["F", "16b", 0.0053, 0.1584, 0.7067], ["F", "16b", 0.0186, 0.3932, 0.7512], ["F", "16b", 0.0848, 0.2657, 0.4949], ["F", "16b", 0.0831, 0.4482, 0.4594], ["F", "16b", 0.0901, 0.4572, 0.9697], ["F", "16b", 0.1096, 0.2992, 0.9553]], "relaxed_in": "r²SCAN", "starting_structure": "a measured one from the Crystallography Open Database"}, "values": {"powder_d_pm_per_V": 0.23, "largest_d_with_pump_and_harmonic_polarised_alike_pm_per_V": 0.38, "light_polarised_for_that_d": "along [012]", "d_pm_per_V": {"d33": -0.3, "d32": -0.26, "d31": 0.05}, "refractive_indices_for_light_polarised": {"along a": 1.568, "along b": 1.572, "along c": 1.548}, "miller_ratio_pm_per_V": 0.076}, "ground_state": {"method": "r²SCAN", "program": "dft", "energy_above_hull_meV_per_atom": 0, "magnetic_order": "none"}, "notes_on_the_results": {"notes": ["The remaining notes are on the crystal's structure and ground state.", "The ground state's band edges weren't searched for again with spin–orbit coupling, so its gap with that may be too wide."]}, "run_times": {"this_property": ["r²SCAN DFPT Raman tensors and χ⁽²⁾ with their ground state (32 atoms, 2×2×2 k-mesh, further k-points of its own for the field's response): 2.6 min on 16 vCPUs (AMD EPYC)."]}}